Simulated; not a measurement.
{"formula": "C4H5AgN2", "space_group": "P2_1/c", "property": "electric field gradients and quadrupole couplings", "method": {"name": "r²SCAN+rVV10", "program": "dft", "known_error": "In our tests on 74 crystals, 83 quadrupole couplings of various elements lay typically 10% from the measured ones, and within 25% four times in five, though small ones can be far off."}, "notes": ["The gradients are for atoms at rest. Vzz is the tensor's principal value of largest size. A coupling is the size of eQVzz/h, for the isotope's tabulated quadrupole moment Q (Stone, IAEA, INDC(NDS)-0833, 2021). A site's number counts its element's sites in the structure's order.", "Our tests had no ²H, and no ¹⁴N in a molecule. Where water or a CH₃, NH₃ or NH₄ group turns, a measured coupling is an average, and can be far smaller.", "The remaining notes are on the crystal's structure and ground state.", "The gap in r²SCAN+rVV10 is typically 20 to 30% too narrow, by our tests."], "values": {"sites": {"Ag1": {"Vzz_1e21_V_per_m2": -28.5, "asymmetry": 0.16}, "Ag2": {"Vzz_1e21_V_per_m2": -27.3, "asymmetry": 0.17}, "C1": {"Vzz_1e21_V_per_m2": -2.17, "asymmetry": 0.0}, "C2": {"Vzz_1e21_V_per_m2": -1.94, "asymmetry": 0.24}, "C3": {"Vzz_1e21_V_per_m2": -1.4, "asymmetry": 0.26}, "C4": {"Vzz_1e21_V_per_m2": 0.77, "asymmetry": 0.65}, "N1": {"Vzz_1e21_V_per_m2": 3.38, "asymmetry": 0.62, "Vzz_axis": "at 37° to its shortest bond (to C)", "isotope": "14N", "quadrupole_coupling_size_MHz": 1.67, "highest_NQR_line_MHz": 1.51}, "N2": {"Vzz_1e21_V_per_m2": 3.38, "asymmetry": 0.74, "Vzz_axis": "at 37° to its shortest bond (to C)", "isotope": "14N", "quadrupole_coupling_size_MHz": 1.67, "highest_NQR_line_MHz": 1.56}, "H1": {"Vzz_1e21_V_per_m2": 2.93, "asymmetry": 0.08, "isotope": "2H", "quadrupole_coupling_size_MHz": 0.203, "highest_NQR_line_MHz": 0.156}, "H2": {"Vzz_1e21_V_per_m2": 2.76, "asymmetry": 0.02, "isotope": "2H", "quadrupole_coupling_size_MHz": 0.191, "highest_NQR_line_MHz": 0.144}, "H3": {"Vzz_1e21_V_per_m2": 3.02, "asymmetry": 0.1, "isotope": "2H", "quadrupole_coupling_size_MHz": 0.209, "highest_NQR_line_MHz": 0.162}, "H4": {"Vzz_1e21_V_per_m2": 2.84, "asymmetry": 0.04, "isotope": "2H", "quadrupole_coupling_size_MHz": 0.196, "highest_NQR_line_MHz": 0.149}, "H5": {"Vzz_1e21_V_per_m2": 2.72, "asymmetry": 0.04, "isotope": "2H", "quadrupole_coupling_size_MHz": 0.188, "highest_NQR_line_MHz": 0.143}}}, "structure": {"cell": {"a": 7.372, "b": 5.81, "c": 12.807, "beta": 121.6}, "sites": [["Ag", "2a", 0, 0, 0], ["Ag", "2b", 0.5, 0, 0], ["C", "4e", 0.1565, 0.0655, 0.2717], ["C", "4e", 0.2646, 0.5464, 0.8818], ["C", "4e", 0.2666, 0.7368, 0.2443], ["C", "4e", 0.308, 0.5442, 0.1842], ["N", "4e", 0.1581, 0.5724, 0.685], ["N", "4e", 0.3353, 0.746, 0.3643], ["H", "4e", 0.0805, 0.2317, 0.2492], ["H", "4e", 0.1595, 0.4795, 0.1054], ["H", "4e", 0.2975, 0.4918, 0.9704], ["H", "4e", 0.3848, 0.0973, 0.7482], ["H", "4e", 0.4125, 0.598, 0.1517]], "relaxed_in": "r²SCAN+rVV10", "starting_structure": "a measured one from the Crystallography Open Database"}, "ground_state": {"method": "r²SCAN+rVV10", "program": "dft", "energy_above_hull_meV_per_atom": 194, "magnetic_order": "none"}, "notes_on_the_results": {"notes": ["By Löwdin's projections, N1's p orbital along the axis of Vzz holds 1.16 electrons, and the two across it 1.44 each on average; N2's p orbital along the axis of Vzz holds 1.16 electrons, and the two across it 1.43 each on average. These counts move charge from anions to cations, so they compare only between sites with like neighbours, and to about 0.03 electron. In our tests such counts followed large changes of a gradient, but not always those of about 10%.", "The remaining notes are on the crystal's structure and ground state.", "Its volume ends 7% smaller than in the measured structure from which it began. The calculation leaves out thermal and zero-point expansion."]}, "run_times": {"this_property": ["r²SCAN+rVV10 single point with electric field gradients (48 atoms, 90 k-points): 17 s on 16 vCPUs (AMD EPYC).", "r²SCAN+rVV10 single point (48 atoms, 90 k-points): 25 s on 16 vCPUs (AMD EPYC).", "Together these used 11 vCPU-minutes."]}}